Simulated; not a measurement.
{"material": "amorphous SiO₂/largely crystalline HfO₂ with an oxide layer of 50% Ce and 50% Gd, at 10.9×10¹⁴ cations/cm²", "family": "thinner and thicker dipole layers between amorphous silica and largely crystalline hafnia", "design": {"dopant": "Ce", "codopant": "Gd", "share": 50, "cations": 12}, "added_cations_1e14_per_cm2": {"Ce": 5.44, "Gd": 5.44}, "method": "Learned potentials made this structure. NEP89 quenched the two films, and PET-MAD relaxed them, and then, with every mass set to 25 u, melted the middle of the stack at 5000 K, held it at 3200 K for 4.5 ps, cooled it to 1400 K in 9 ps and then to 100 K, and relaxed it. r²SCAN in VASP at 420 eV (PAW, Γ point, dipole correction) then relaxed it for up to 12 steps, towards 0.12 eV/Å. Atoms tagged 0 stayed where the potentials put them, and those tagged 2 moved as one body. A threshold shift is the vacuum step of a blank, which is the same stack with a layer of HfO₂, less this stack's. The learned potential is poor for open 4f shells, so it melted Y in place of Gd, and only the DFT relaxation tells the two apart. There Gd is trivalent, with its 4f electrons held in the core, so their levels are left out of the gap. Our DFT code has no PAW file of Eu, Gd or Yb with 4f in the core, so VASP calculated these cells. The undoped ones are our DFT code's. The blank's layer has as many cations as this one. What HSE06 adds to the blank is taken from a blank with eight. No cell was tested for whether bonds still join the silica to the hafnia.", "check_against_measurements": "At this dose the method failed its check. With La, Al and Y, mean shifts from the blank were 0.37 V off, where predicting no shift gives 0.29, though the three came out in the measured order. From the stack with no layer, which wasn't the check's zero, they were 0.20 V off. The measured values were interpolated or scaled from other doses, and the other elements and quantities are unchecked at this one. No measured shift was compared for Ce. Measured with Gd alone, in other stacks: about −0.35 V from a cap of unknown dose, though +0.11 V without the gate's silicon overlayer (Caraveo-Frescas et al., Applied Physics Letters, 2012).", "limits": "There is no silicon channel, gate metal or fixed charge, and the layer was put at the interface by hand. The potentials have no explicit long-range electrostatics. PET-MAD's energies favour large dipoles more than r²SCAN's do, so it probably exaggerates differences between layers. The slab's free faces can set its gap. The melt's height is fixed by an assumed volume for each oxide, which the added thickness mostly repeats.", "note": "This is one small glass. Its step scatters from glass to glass by 0.6 to 1.2 V, depending on the layer, so only the mean of many is a prediction. A state's shares are of its weight inside VASP's PAW spheres, and another division would give other shares.", "zero_of_the_shifts": "The blank only adds HfO₂ to HfO₂, which should shift nothing, yet its vacuum step lies 0.41 ± 0.05 V from that of the stack with no layer, for an unknown cause. So the zero of these shifts is unsure by about that much, and those from the blank were mostly more negative than the measured ones.", "threshold_shift_of_all_cells_V": {"mean": -0.702, "standard_error": 0.07, "cells": 125, "mean_from_the_stack_with_no_layer": -0.285}, "r2SCAN": {"vacuum_step_hafnia_less_silica_eV": -0.615, "slab_gap_eV": 1.353, "highest_filled_state_shares": {"O": 0.92, "Si": 0.0, "Hf": 0.06, "Ce": 0.01, "Gd": 0.0}, "lowest_empty_state_shares": {"O": 0.01, "Si": 0.0, "Hf": 0.0, "Ce": 0.99, "Gd": 0.0}, "threshold_shift_V": -1.514, "largest_force_left_eV_per_angstrom": 0.126, "dopants": {"Ce": {"effective_coordination_number": 4.95, "oxygen_bond_angstrom": 2.234, "share_of_its_oxygens_on_Si": 0.33, "share_of_its_oxygens_on_Hf": 0.59}, "Gd": {"effective_coordination_number": 5.7, "oxygen_bond_angstrom": 2.334, "share_of_its_oxygens_on_Si": 0.42, "share_of_its_oxygens_on_Hf": 0.46}}, "Si_O_Si_bridges": 39, "oxygens_on_one_Si": 18, "O_O_bonds": 0}, "structure_from_the_learned_potentials": {"cell_angstrom": [10.5, 10.5, 31.0], "elements": "O Si O O O O O O O O O O O Si Si Si O O Si Si O O O O Si Si O Si Si O Si O Si O O O O Si O Si Si O O O Si O O O O O Si O O O O O O O Si O Si O Si O O Si Si Si Si O O O O Hf O O O Hf O O O Hf O O Hf O O Hf Hf O O Hf O O O O Hf O O O O Hf Hf O Hf O Hf Hf O Hf O O O Hf O O Hf O O Hf O O O Hf Hf O Hf O O O O Hf Hf O O Hf O O O O O Hf O O O O Ce O Ce O O Ce O Ce O O O O Gd O Gd O O O O O O Ce Gd O Gd O Ce Gd O O Gd", "tags": "100110001110111100110010000011100110110001111101011010011110000111001100121121222111221122211111122121222221211212221121221121112212211221112221111111111111111111111111111111111", "positions_angstrom": [[2.283, 9.514, 14.035], [8.002, 7.991, 6.251], [7.133, 3.147, 7.622], [7.905, 6.637, 9.828], [2.976, 6.534, 11.301], [8.863, 3.274, 5.714], [6.727, 7.056, 5.864], [1.797, 2.548, 8.701], [0.114, 7.959, 13.758], [4.559, 4.136, 12.616], [3.784, 9.176, 10.985], [3.029, 1.208, 6.787], [9.24, 6.095, 14.771], [7.15, 9.504, 13.357], [0.674, 4.098, 11.454], [3.739, 5.557, 15.44], [7.755, 9.486, 5.59], [6.931, 1.698, 5.365], [5.688, 5.242, 12.278], [10.076, 7.437, 15.248], [6.109, 5.636, 7.997], [7.339, 0.576, 7.726], [0.8, 9.563, 11.865], [2.779, 5.827, 8.603], [5.842, 5.8, 6.41], [6.678, 1.872, 8.492], [9.803, 2.257, 8.17], [6.895, 0.259, 6.167], [4.812, 9.212, 9.753], [8.934, 5.086, 17.387], [3.172, 3.681, 13.322], [10.271, 7.116, 8.382], [10.006, 3.238, 6.852], [10.492, 0.098, 14.288], [5.535, 9.196, 13.7], [5.298, 10.439, 6.169], [5.249, 6.714, 12.755], [6.587, 0.856, 11.235], [10.113, 4.796, 7.297], [2.876, 5.554, 7.003], [8.895, 7.682, 9.041], [7.118, 1.92, 10.065], [5.804, 1.571, 12.424], [7.637, 10.392, 12.074], [0.755, 9.455, 13.473], [3.433, 2.274, 14.088], [8.03, 8.326, 7.836], [5.901, 5.288, 10.645], [1.516, 6.285, 6.418], [5.932, 10.258, 10.218], [0.54, 9.286, 10.296], [4.183, 9.732, 8.335], [9.256, 8.537, 16.091], [0.881, 2.665, 6.202], [4.234, 6.1, 6.28], [9.498, 8.684, 10.167], [4.378, 8.317, 17.353], [1.526, 8.064, 9.814], [2.056, 6.468, 9.985], [3.01, 3.944, 6.81], [10.464, 6.344, 6.958], [6.355, 4.455, 5.595], [4.367, 0.51, 7.373], [0.128, 2.762, 10.657], [0.573, 0.265, 9.563], [6.272, 6.322, 9.47], [2.219, 2.569, 7.121], [7.271, 3.165, 6.009], [0.427, 1.9, 9.322], [5.474, 7.726, 9.509], [9.401, 7.14, 5.952], [5.075, 1.674, 8.275], [7.298, 7.423, 22.028], [9.182, 10.153, 25.207], [1.78, 9.899, 17.112], [2.002, 9.405, 20.801], [5.682, 8.689, 23.813], [7.531, 3.388, 17.839], [2.182, 0.912, 23.627], [2.183, 3.437, 23.815], [7.433, 0.946, 25.582], [5.49, 6.352, 21.408], [3.891, 2.129, 21.944], [7.288, 10.431, 14.759], [7.432, 7.57, 24.103], [3.931, 6.197, 25.574], [3.576, 7.158, 15.124], [2.418, 3.581, 21.277], [2.183, 10.154, 25.208], [3.934, 9.005, 25.634], [9.18, 0.906, 23.624], [2.359, 8.024, 16.982], [9.609, 0.039, 17.959], [0.487, 7.399, 21.907], [4.078, 3.438, 19.659], [1.877, 7.622, 18.804], [9.264, 2.898, 21.19], [3.933, 0.947, 25.578], [2.183, 8.687, 23.816], [9.505, 4.94, 20.984], [5.683, 6.163, 23.622], [2.252, 7.25, 20.698], [3.932, 2.322, 24.108], [9.182, 3.432, 23.818], [5.683, 4.906, 25.204], [7.429, 3.756, 25.633], [3.931, 7.573, 24.105], [2.77, 3.706, 18.19], [7.431, 9.004, 25.63], [5.313, 6.588, 18.1], [5.854, 10.375, 20.776], [0.434, 3.754, 25.633], [4.169, 4.73, 21.823], [5.683, 10.155, 25.207], [9.184, 8.684, 23.815], [0.43, 6.195, 25.583], [9.164, 6.9, 21.313], [4.206, 6.548, 19.786], [9.186, 6.156, 23.622], [10.212, 4.993, 18.966], [2.177, 6.161, 23.624], [3.933, 3.756, 25.633], [0.41, 2.067, 15.992], [5.701, 9.073, 15.887], [0.432, 7.567, 24.108], [6.464, 2.395, 19.368], [5.58, 3.218, 21.075], [6.643, 4.843, 20.875], [0.433, 9.003, 25.635], [7.432, 6.198, 25.574], [3.918, 7.785, 21.951], [2.182, 4.905, 25.206], [7.431, 2.319, 24.108], [1.011, 4.434, 17.545], [7.13, 5.048, 13.04], [0.433, 2.318, 24.107], [5.682, 3.439, 23.813], [6.264, 4.853, 17.618], [1.7, 5.219, 20.262], [0.593, 2.804, 22.018], [5.685, 0.913, 23.626], [9.183, 4.904, 25.207], [0.43, 0.944, 25.579], [9.153, 3.205, 19.17], [7.901, 8.106, 13.322], [8.324, 3.234, 15.828], [3.832, 10.255, 21.507], [7.44, 2.31, 21.954], [3.661, 8.031, 12.756], [6.332, 2.059, 16.777], [9.675, 6.885, 19.306], [5.095, 1.005, 18.193], [2.619, 4.722, 14.524], [9.224, 0.65, 16.036], [6.722, 7.297, 19.299], [3.514, 5.497, 17.094], [5.134, 4.837, 15.113], [3.289, 2.225, 17.102], [10.355, 4.202, 15.719], [0.887, 5.358, 10.388], [2.285, 0.895, 15.501], [9.531, 0.946, 20.689], [4.529, 0.224, 15.844], [2.035, 3.599, 12.193], [6.611, 7.288, 16.453], [10.144, 4.615, 12.566], [0.856, 6.933, 16.086], [8.297, 8.379, 18.224], [8.834, 6.355, 12.5], [6.753, 9.837, 17.444], [7.179, 5.396, 15.46], [3.487, 0.448, 19.448], [7.898, 10.367, 21.541], [1.061, 0.337, 19.25], [8.79, 8.88, 20.44], [1.641, 2.571, 19.589], [5.585, 1.786, 14.563]]}, "structure_after_r2SCAN": {"cell_angstrom": [10.5, 10.5, 31.0], "elements": "O Si O O O O O O O O O O O Si Si Si O O Si Si O O O O Si Si O Si Si O Si O Si O O O O Si O Si Si O O O Si O O O O O Si O O O O O O O Si O Si O Si O O Si Si Si Si O O O O Hf O O O Hf O O O Hf O O Hf O O Hf Hf O O Hf O O O O Hf O O O O Hf Hf O Hf O Hf Hf O Hf O O O Hf O O Hf O O Hf O O O Hf Hf O Hf O O O O Hf Hf O O Hf O O O O O Hf O O O O Ce O Ce O O Ce O Ce O O O O Gd O Gd O O O O O O Ce Gd O Gd O Ce Gd O O Gd", "tags": "100110001110111100110010000011100110110001111101011010011110000111001100121121222111221122211111122121222221211212221121221121112212211221112221111111111111111111111111111111111", "positions_angstrom": [[2.46, 9.384, 13.909], [8.002, 7.991, 6.251], [7.133, 3.147, 7.622], [7.927, 6.618, 9.807], [3.007, 6.447, 11.259], [8.863, 3.274, 5.714], [6.727, 7.056, 5.864], [1.797, 2.548, 8.701], [0.26, 7.988, 13.437], [4.786, 3.94, 12.405], [3.775, 9.143, 10.938], [3.029, 1.208, 6.787], [9.434, 6.13, 14.442], [7.355, 9.355, 13.107], [0.785, 4.002, 11.396], [3.937, 5.399, 15.143], [7.755, 9.486, 5.59], [6.931, 1.698, 5.365], [5.877, 5.105, 12.116], [10.268, 7.446, 14.934], [6.109, 5.636, 7.997], [7.339, 0.576, 7.726], [0.973, 9.719, 11.697], [2.779, 5.827, 8.603], [5.842, 5.8, 6.41], [6.678, 1.872, 8.492], [9.803, 2.257, 8.17], [6.895, 0.259, 6.167], [4.826, 9.224, 9.741], [9.174, 5.118, 16.987], [3.33, 3.574, 13.006], [10.271, 7.116, 8.382], [10.006, 3.238, 6.852], [10.744, 0.126, 14.109], [5.745, 9.062, 13.459], [5.298, 10.439, 6.169], [5.407, 6.494, 12.758], [6.716, 0.821, 11.181], [10.113, 4.796, 7.297], [2.876, 5.554, 7.003], [8.895, 7.682, 9.041], [7.182, 1.922, 10.034], [6.048, 1.515, 12.438], [7.818, 10.302, 11.859], [0.957, 9.47, 13.277], [3.492, 2.166, 13.758], [8.03, 8.326, 7.836], [5.899, 5.226, 10.497], [1.516, 6.285, 6.418], [5.929, 10.285, 10.2], [0.596, 9.285, 10.204], [4.183, 9.732, 8.335], [9.462, 8.533, 15.794], [0.881, 2.665, 6.202], [4.234, 6.1, 6.28], [9.554, 8.642, 10.177], [4.542, 8.302, 16.985], [1.554, 8.026, 9.772], [2.057, 6.444, 9.974], [3.01, 3.944, 6.81], [10.464, 6.344, 6.958], [6.355, 4.455, 5.595], [4.367, 0.51, 7.373], [0.132, 2.702, 10.638], [0.569, 0.222, 9.398], [6.292, 6.337, 9.433], [2.219, 2.569, 7.121], [7.271, 3.165, 6.009], [0.431, 1.86, 9.283], [5.524, 7.748, 9.515], [9.401, 7.14, 5.952], [5.075, 1.674, 8.275], [7.583, 7.534, 21.581], [9.464, 10.241, 24.729], [1.966, 9.876, 16.881], [2.27, 9.386, 20.373], [5.963, 8.777, 23.336], [7.818, 3.464, 17.47], [2.463, 1.0, 23.149], [2.464, 3.525, 23.338], [7.714, 1.034, 25.105], [5.81, 6.475, 20.923], [4.164, 2.188, 21.514], [7.574, 10.192, 14.53], [7.712, 7.658, 23.626], [4.212, 6.285, 25.097], [3.774, 7.0, 14.841], [2.69, 3.629, 20.871], [2.464, 10.242, 24.731], [4.215, 9.093, 25.157], [9.462, 0.994, 23.146], [2.547, 8.017, 16.644], [9.727, -0.035, 17.657], [0.757, 7.445, 21.454], [4.334, 3.468, 19.263], [2.057, 7.523, 18.418], [9.52, 3.009, 20.789], [4.214, 1.035, 25.101], [2.464, 8.775, 23.338], [9.791, 5.008, 20.552], [5.964, 6.251, 23.144], [2.536, 7.224, 20.297], [4.213, 2.41, 23.63], [9.463, 3.52, 23.341], [5.964, 4.994, 24.726], [7.71, 3.844, 25.156], [4.212, 7.661, 23.628], [2.987, 3.695, 17.829], [7.712, 9.092, 25.152], [5.502, 6.59, 17.724], [6.122, 10.478, 20.284], [0.715, 3.842, 25.156], [4.429, 4.802, 21.379], [5.964, 10.243, 24.729], [9.465, 8.772, 23.338], [0.711, 6.283, 25.106], [9.437, 6.949, 20.9], [4.396, 6.544, 19.386], [9.467, 6.244, 23.145], [10.478, 5.052, 18.526], [2.458, 6.249, 23.147], [4.214, 3.844, 25.155], [0.506, 2.041, 15.819], [5.912, 9.134, 15.606], [0.713, 7.655, 23.631], [6.729, 2.527, 19.002], [5.824, 3.339, 20.7], [6.942, 4.922, 20.533], [0.714, 9.091, 25.157], [7.713, 6.286, 25.097], [4.216, 7.867, 21.497], [2.463, 4.993, 24.729], [7.712, 2.407, 23.631], [1.261, 4.445, 17.126], [7.389, 4.911, 12.703], [0.714, 2.406, 23.63], [5.963, 3.527, 23.335], [6.504, 4.882, 17.257], [1.945, 5.218, 19.852], [0.851, 2.856, 21.572], [5.966, 1.001, 23.149], [9.464, 4.992, 24.729], [0.711, 1.032, 25.101], [9.431, 3.272, 18.767], [8.051, 7.931, 12.96], [8.445, 3.354, 15.382], [4.037, 10.302, 21.111], [7.701, 2.386, 21.514], [3.851, 7.914, 12.668], [6.833, 1.918, 16.512], [9.851, 6.92, 18.884], [5.407, 1.057, 17.943], [2.791, 4.625, 14.207], [9.311, 0.689, 15.76], [6.836, 7.288, 19.02], [3.764, 5.432, 16.79], [5.298, 4.558, 14.86], [3.636, 2.301, 16.687], [10.578, 4.204, 15.236], [0.795, 5.398, 10.439], [2.434, 0.872, 15.272], [9.75, 1.04, 20.273], [4.778, 0.268, 15.585], [2.273, 3.55, 11.805], [6.796, 7.325, 16.159], [10.432, 4.424, 12.688], [1.077, 6.937, 15.714], [8.486, 8.396, 17.895], [9.132, 6.262, 12.163], [6.934, 9.834, 17.197], [7.374, 5.454, 15.081], [3.728, 0.503, 19.12], [8.13, 10.462, 21.116], [1.213, 0.361, 18.909], [9.061, 8.951, 20.026], [1.893, 2.57, 19.19], [5.683, 2.105, 14.464]]}, "run_times": ["melt and quench of 2 cells with the learned potential PET-MAD, 64 runs (177 atoms): 2,506 to 5,642 s each on 4 vCPUs (AMD EPYC, Intel Xeon).", "r²SCAN relaxation in VASP, 128 runs (177 atoms): 2,319 to 20,330 s each on 16 vCPUs (AMD EPYC, Intel Xeon).", "HSE06 single point in VASP, 4 runs (177 atoms): 1,984 to 5,320 s each on 16 vCPUs (AMD EPYC)."]}